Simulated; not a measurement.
{"formula": "Mg3CuAu4", "space_group": "P4/mmm", "property": "electric field gradients and quadrupole couplings", "method": {"name": "r²SCAN", "program": "dft", "known_error": "In our tests on 74 crystals, 83 quadrupole couplings of various elements lay typically 10% from the measured ones, and within 25% four times in five, though small ones can be far off."}, "notes": ["Spin–orbit coupling is left out, which can move the gradients at and beside Au. In our tests it moved some heavy elements' by next to nothing, and Bi's in Bi₂Se₃ by over half."], "caution": "Some of these results are doubtful; see the notes after them.", "values": {"sites": null}, "structure": {"cell": {"a": 3.242, "c": 12.693}, "sites": [["Mg", "1a", 0, 0, 0], ["Mg", "2g", 0, 0, 0.2621], ["Cu", "1b", 0, 0, 0.5], ["Au", "2h", 0.5, 0.5, 0.1311], ["Au", "2h", 0.5, 0.5, 0.3866]], "relaxed_in": "r²SCAN", "starting_structure": "a calculated one from the Alexandria database"}, "ground_state": {"method": "r²SCAN", "program": "dft", "energy_above_hull_meV_per_atom": 13, "magnetic_order": "none"}, "notes_on_the_results": {"notes": ["The gradients are for atoms at rest. Vzz is the tensor's principal value of largest size, in 10²¹ V/m², and η its asymmetry. C_Q is the size of eQVzz/h, for ¹⁹⁷Au, which has spin 3/2 and Q = +547 mb (Stone, IAEA, INDC(NDS)-0833, 2021). A site's number counts its element's sites in the structure's order. None is given as a value, since a gradient at Au didn't settle.", "The gradient at Au1 didn't settle, since its Vzz of about −0.07 changes by 0.04 on a coarser mesh of k-points.", "At Au2, Vzz = −3.06 along c (towards a neighbouring Au) and η = 0, so ¹⁹⁷Au has C_Q = 40.5 MHz and its NQR line at 20.3 MHz.", "By Löwdin's projections, Au2's d orbitals hold 9.81 electrons, and dxy + dx²−y² − (dxz + dyz)/2 − dz² is +0.01, with z along the axis of Vzz. These counts move charge from anions to cations, so they compare only between sites with like neighbours, and to about 0.03 electron. A positive imbalance makes Vzz more positive, but uneven p orbitals, which aren't counted, often outweigh it.", "Vzz at other sites: Mg1 −0.04, Mg2 +0.06, Cu +0.83.", "At another element's site that isn't called unsure, a coarser mesh of k-points may change the gradient by up to a quarter, or by 0.04 × 10²¹ V/m² where it is small."]}, "run_times": {"this_property": ["r²SCAN single point with electric field gradients (8 atoms, 3,240 k-points, 800 eV cutoff): 30 s on 16 vCPUs (AMD EPYC).", "r²SCAN single point with electric field gradients (8 atoms, 1,452 k-points, 800 eV cutoff): 57 s on 4 vCPUs (AMD EPYC).", "r²SCAN single point (8 atoms, 676 k-points): 21 s on 4 vCPUs (AMD EPYC).", "Together these used 13 vCPU-minutes."]}}